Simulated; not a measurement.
{"formula": "La5Ni2In4", "space_group": "Pbam", "property": "relaxed structure and formation energy", "method": {"name": "r²SCAN", "program": "dft", "known_error": "On alloys and other crystals with few anions or none in our tests, it missed measured formation enthalpies by 0.05 eV per atom and volumes by 1.5% on average. Its competing phases and elements may have used any of our builds. Put on one zero, their energies agreed within 0.13 meV per atom in nine of ten, but about one magnetic run in fifty ended in another state."}, "notes": ["A learned potential took the relaxation's first steps, and DFT finished it. No distortion of lower symmetry was looked for, except any that an order of spins or orbitals brings, so the crystal may be unstable against one.", "The hull is built from a list of measured and predicted phases of these elements, in the same method. Most of those were relaxed by a learned potential and then loosely by DFT, which in a few left the potential's cell as it was.", "In our tests the cohesive energies of 22 transition metals missed by 0.4 eV per atom on average, and a compound carries its elements' errors in proportion.", "The states at the Fermi level are averaged over about 0.1 eV.", "A label such as La1 counts that element's sites, in the structure's order.", "The formation energy is relative to double hcp La, ferromagnetic fcc Ni and tetragonal In.", "Our list of phases has no other structure of this formula, so none was compared."], "caution": "Some of these results are doubtful; see the notes after them.", "values": {"formation_energy_eV_per_atom": -0.573, "energy_above_hull_meV_per_atom": 2, "cohesive_energy_eV_per_atom": 4.08, "band_gap_eV": 0.0, "states_at_fermi_level_per_eV_per_atom": 0.7, "unenhanced_sommerfeld_coefficient_mJ_per_K2_per_mol_of_atoms": 1.65, "density_g_per_cm3": 7.17, "volume_Å3_per_atom": 26.78, "magnetic_order": "ferromagnetic", "kind_of_order_is_decided_in_this_method": false, "net_moment_μB_per_formula_unit": 0.36, "dimensions_of_bonding": 3, "is_polar": false, "nearest_neighbours_Å": {"Ni–In": 2.86, "La–Ni": 2.91, "La–In": 3.35}, "neighbours": {"La1": "8 In (4 at 3.38 and 4 at 3.43 Å) and 4 La (2 at 3.55 and 2 at 3.81 Å) [cuboctahedron]", "La2": "2 Ni at 2.91 Å (82° apart), 6 In (2 at 3.35, 2 at 3.53 and 2 at 3.63 Å) and 5 La at 3.55 to 3.82 Å", "La3": "4 Ni (2 at 2.92 and 2 at 3.15 Å), 6 In (2 at 3.38, 2 at 3.42 and 2 at 3.45 Å) and 3 La (1 at 3.63 and 2 at 3.81 Å)", "Ni": "2 In at 2.86 and 2.90 Å and 6 La (2 at 2.91, 2 at 2.92 and 2 at 3.15 Å)", "In1": "1 Ni at 2.90 Å, 1 In at 3.21 Å and 8 La at 3.38 to 3.53 Å", "In2": "1 Ni at 2.86 Å, 1 In at 3.21 Å and 8 La at 3.35 to 3.63 Å"}, "shortest_distances_of_other_pairs_Å": {"Ni–Ni": 3.81}, "lowest_mixture_of_other_formulas": [{"formula": "La11Ni4In9", "space_group": "Cmmm", "share_of_atoms": 0.935, "formation_energy_eV_per_atom": -0.584, "structure_is_from": "the Materials Project"}, {"formula": "La2Ni2In", "space_group": "Cmmm", "share_of_atoms": 0.065, "formation_energy_eV_per_atom": -0.452, "structure_is_by_analogy": true}], "energy_above_that_mixture_meV_per_atom": 2}, "structure": {"cell": {"a": 8.336, "b": 18.56, "c": 3.807}, "sites": [["La", "2a", 0, 0, 0], ["La", "4g", 0.1207, 0.4126, 0], ["La", "4g", 0.2508, 0.2262, 0], ["Ni", "4h", 0.0075, 0.3055, 0.5], ["In", "4h", 0.0529, 0.8482, 0.5], ["In", "4h", 0.208, 0.5743, 0.5]], "relaxed_in": "r²SCAN", "before_relaxation": {"source": "a guess, made by putting other elements into another crystal's structure, and relaxing or resizing it with learned potentials", "space_group": "Pbam", "cell": {"a": 8.351, "b": 18.467, "c": 3.795}, "sites": [["La", "2a", 0, 0, 0], ["La", "4g", 0.1223, 0.4118, 0], ["La", "4g", 0.2489, 0.2247, 0], ["Ni", "4h", 0.0023, 0.3057, 0.5], ["In", "4h", 0.0569, 0.8482, 0.5], ["In", "4h", 0.2053, 0.5731, 0.5]]}}, "notes_on_the_results": {"notes": ["The relaxed crystal is itself among the listed phases, one built by analogy with a form of Tb₅Ni₂In₄.", "The magnetic order is undecided, since the lowest states are too close to rank with confidence. DFT often gives a metal weak moments that the real one lacks, so this one's may not be real."]}, "run_times": {"relaxation_and_ground_state": ["The learned potential PET-OMat, first guess at the structure, which DFT may not use (22 atoms): 8 s on 4 vCPUs (Intel Xeon).", "r²SCAN single point, 2 runs (22 atoms): 51 s (64 k-points, light settings) and 78 s (16 k-points, spin-polarised) on 4 vCPUs (Intel Xeon).", "r²SCAN single point, 9 runs: from 36 s (22 atoms, 64 k-points, spin-polarised, light settings) to 7.5 min (44 atoms, 30 k-points, spin-polarised, light settings) on 16 vCPUs, summing to 19 min.", "r²SCAN relaxation (22 atoms, 60 k-points, spin-polarised, 5 steps): 57 s on 16 vCPUs (Intel Xeon).", "r²SCAN single point with band energies (22 atoms, 160 k-points, bands at 110 k-points, spin-polarised): 1.9 min on 16 vCPUs (AMD EPYC).", "Together these used 5.9 vCPU-hours."]}}